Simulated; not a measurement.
{"material": "La₀.₅Bi₀.₅InO₃/PbZrO₃ on La₀.₅Bi₀.₅InO₃(001)", "family": "junctions of perovskite oxides", "design": {"substrate": "La0.5Bi0.5InO3", "face": "001", "first": "La0.5Bi0.5InO3", "second": "PbZrO3"}, "junction": "La₀.₅Bi₀.₅InO₃/PbZrO₃ on La₀.₅Bi₀.₅InO₃(001)", "structure": "perovskite", "substrate": "La₀.₅Bi₀.₅InO₃", "face": "(001)", "method": {"program": "dft", "version": "0.2.0 for most permittivities and relaxations of superlattices", "settings": "PAW at 520 eV. Each layer is relaxed in r²SCAN as a strained bulk crystal. Its band edges are those of a dielectric-dependent hybrid, which is PBE0 with its share of exact exchange set once to the inverse of the layer's electronic permittivity in r²SCAN. r²SCAN adds the shifts from a finer k-mesh and from spin–orbit coupling. The potentials at the atoms of an r²SCAN superlattice line up the two layers, whose middles are held while the interfaces relax, and the barriers are the mean of its two interfaces'."}, "check_against_measurements": {"summary": "The barrier for holes was compared with five measured junctions (Schafranek et al., 2011; Treske et al., 2015; Baniecki et al., 2017; Kim et al., 2019; Hoffmann et al., 2026), which are too few for a verdict. Two of the five are photoemission values that their authors think 0.3 and 0.4 eV too small, and two more junctions were left out since laboratories disagree. Its mean error was 0.58 eV in a value, more than the measured values' mean size of 0.34 eV, and 0.43 eV in a change between two junctions, which beats predicting no change (0.73 eV) only through one of the five. Two barriers calculated as 1.1 eV were measured as 0.16 and 0.30 eV, and one calculated as −0.54 eV as 0.15 eV. HSE06, which hadn't been chosen beforehand, did better on the same five, with 0.37 eV in a value and 0.16 eV in a change. The barrier for electrons did worse than predicting no change, with a mean error of 1.2 eV on six junctions, whose values were derived from valence offsets and gaps, or from tunnelling fits that their authors call underestimates (Kim et al., 2017 and 2019; Cho et al., 2021). Alloys and the gaps are unchecked.", "properties": {"barrier for holes": {"bar": "missed, with too few cases, an error in a change of 0.43 eV, against a bar of 0.35 and 0.73 for predicting no change, and an error in a value of 0.58 eV, against a bar of 0.17", "least_change_taken_as_resolved": "0.75 eV"}}, "failed": {"barrier for electrons": "an error in a change of 0.83 eV, against a bar of 0.13 and 0.27 for predicting no change"}}, "warnings": "An alloy is one small ordered cell, the interfaces are undoped, and the atoms don't vibrate. Whether a layer could be grown, or would relax its strain, separate or take another structure, is untested. Each bulk layer keeps a centre of inversion, so a ferroelectric is calculated unpolarised. The superlattice's free planes can polarise. In five junctions with a titanate, barring their moves in the plane changed the r²SCAN line-up by up to 0.05 eV. Relaxed in the DFT code's r²SCAN, eleven alloys' lattice constants lay from 0.1% below to 0.8% above the interpolated ones, so an alloy's strains can be out by that much. Two B cations in equal amounts are in rock-salt order, whose gap may be far from a random alloy's. The layers share an AO plane at one interface and a BO₂ plane at the other, and the barriers are the mean of the two. Those planes leave no charge even where the cations' valences differ, so any electron gas is left out.", "definitions": "The barrier for electrons is the second layer's conduction edge less the first's, and that for holes is the first's valence edge less the second's. Of the four methods, the last is the result, and the only one that the check against measurements speaks of. The substrate only sets the lattice in the plane. Strain is positive under tension, against a lattice that in an alloy is interpolated linearly between calculated ones.", "barriers_from_the_first_layer_into_the_second_eV": {"r²SCAN": {"electrons": -0.309, "holes": -0.007}, "HSE06": {"electrons": -0.339, "holes": -0.091}, "dielectric-dependent hybrid": {"electrons": -0.395, "holes": -0.192}, "that hybrid with spin–orbit coupling": {"electrons": -0.173, "holes": -0.188}}, "calculated_alignment": "straddling (type I)", "layers": [{"material": "La₀.₅Bi₀.₅InO₃", "is_an_ordered_model_of_an_alloy": true, "strains_along_the_cell_vectors_in_the_plane_percent": [0.0, 0.0], "principal_strains_in_the_plane_percent": [0.0, 0.0], "strain_along_the_growth_percent": 0.21, "mean_bonds_A": {"In–O": 2.177}, "mean_B_O_B_angles_degrees": {"in the plane": 142.4, "across the plane": 140.9}, "electronic_permittivity_r2scan": 5.13, "share_of_exact_exchange": 0.195, "orbitals_of_the_edges_r2scan": {"valence": {"O 2s": 0.005, "O 2p": 0.831, "In 5p": 0.005, "La 5d": 0.011, "Bi 6s": 0.131}, "conduction": {"O 2s": 0.149, "O 2p": 0.158, "In 5s": 0.343, "In 5p": 0.016, "La 6s": 0.065, "La 5d": 0.041, "La 4f": 0.01, "Bi 6s": 0.038, "Bi 6p": 0.175}}, "gap_eV": {"r²SCAN": 3.571, "HSE06": 4.292, "dielectric-dependent hybrid": 4.57, "that hybrid with spin–orbit coupling": 3.988}, "structure_before_relaxing_A": {"symbols": ["O", "O", "O", "O", "O", "O", "O", "O", "O", "O", "O", "O", "In", "In", "In", "In", "La", "Bi", "La", "Bi"], "cell": [[5.815, 0.0, 0.0], [0.0, 5.815, 0.0], [0.0, 0.0, 8.224]], "positions": [[1.308375, 1.599125, -0.205591], [4.215875, 1.308375, 0.205591], [1.599125, 4.506625, -0.205591], [4.506625, 4.215875, 0.205591], [0.290762, 0.0, 2.056], [2.616738, 2.9075, 2.056], [1.308375, 1.599125, 4.317591], [4.215875, 1.308375, 3.906409], [1.599125, 4.506625, 4.317591], [4.506625, 4.215875, 3.906409], [-0.290762, 0.0, 6.168], [3.198262, 2.9075, 6.168], [0.0, 0.0, 0.0], [2.9075, 2.9075, 0.0], [0.0, 0.0, 4.112], [2.9075, 2.9075, 4.112], [2.9075, 0.0, 2.056], [0.0, 2.9075, 2.056], [2.9075, 0.0, 6.168], [0.0, 2.9075, 6.168]]}, "structure_after_relaxing_A": {"symbols": ["O", "O", "O", "O", "O", "O", "O", "O", "O", "O", "O", "O", "In", "In", "In", "In", "La", "Bi", "La", "Bi"], "cell": [[5.815, 0.0, 0.0], [0.0, 5.815, 0.0], [0.0, 0.0, 8.241148]], "positions": [[1.110898, 1.789255, 7.683398], [3.969999, 1.095402, 0.403757], [1.845001, 4.719598, 7.837391], [4.704102, 4.025745, 0.55775], [0.629861, 0.248592, 2.060287], [2.156047, 3.13863, 2.060287], [1.110898, 1.789255, 4.678323], [3.969999, 1.095402, 3.716817], [1.845001, 4.719598, 4.524331], [4.704102, 4.025745, 3.562824], [5.185139, -0.248592, 6.180861], [3.658953, 2.67637, 6.180861], [0.0, -0.0, -0.0], [2.9075, 2.9075, -0.0], [0.0, -0.0, 4.120574], [2.9075, 2.9075, 4.120574], [2.945157, -0.261084, 2.060287], [-0.07226, 2.701823, 2.060287], [2.869843, 0.261084, 6.180861], [0.07226, 3.113177, 6.180861]]}}, {"material": "PbZrO₃", "is_an_ordered_model_of_an_alloy": false, "strains_along_the_cell_vectors_in_the_plane_percent": [-0.53, -0.53], "principal_strains_in_the_plane_percent": [-0.53, -0.53], "strain_along_the_growth_percent": 0.45, "mean_bonds_A": {"Zr–O": 2.104}, "mean_B_O_B_angles_degrees": {"in the plane": 156.5, "across the plane": 158.3}, "electronic_permittivity_r2scan": 5.93, "share_of_exact_exchange": 0.169, "orbitals_of_the_edges_r2scan": {"valence": {"O 2p": 0.764, "Pb 6s": 0.228}, "conduction": {"O 2s": 0.108, "O 2p": 0.043, "Zr 4s": 0.008, "Zr 5s": 0.011, "Zr 4d": 0.342, "Pb 6p": 0.487}}, "gap_eV": {"r²SCAN": 3.256, "HSE06": 3.863, "dielectric-dependent hybrid": 3.983, "that hybrid with spin–orbit coupling": 3.627}, "structure_before_relaxing_A": {"symbols": ["O", "O", "O", "O", "O", "O", "O", "O", "O", "O", "O", "O", "Zr", "Zr", "Zr", "Zr", "Pb", "Pb", "Pb", "Pb"], "cell": [[5.815, 0.0, 0.0], [0.0, 5.815, 0.0], [0.0, 0.0, 8.293415]], "positions": [[1.308375, 1.599125, -0.207348], [4.215875, 1.308375, 0.207348], [1.599125, 4.506625, -0.207348], [4.506625, 4.215875, 0.207348], [0.290733, 0.0, 2.073354], [2.616767, 2.9075, 2.073354], [1.308375, 1.599125, 4.354055], [4.215875, 1.308375, 3.93936], [1.599125, 4.506625, 4.354055], [4.506625, 4.215875, 3.93936], [-0.290733, 0.0, 6.220061], [3.198233, 2.9075, 6.220061], [0.0, 0.0, 0.0], [2.9075, 2.9075, 0.0], [0.0, 0.0, 4.146707], [2.9075, 2.9075, 4.146707], [2.9075, 0.0, 2.073354], [0.0, 2.9075, 2.073354], [2.9075, 0.0, 6.220061], [0.0, 2.9075, 6.220061]]}, "structure_after_relaxing_A": {"symbols": ["O", "O", "O", "O", "O", "O", "O", "O", "O", "O", "O", "O", "Zr", "Zr", "Zr", "Zr", "Pb", "Pb", "Pb", "Pb"], "cell": [[5.815, 0.0, 0.0], [0.0, 5.815, 0.0], [0.0, 0.0, 8.304518]], "positions": [[1.231268, 1.674402, 8.014711], [4.138768, 1.233098, 0.289807], [1.676232, 4.581902, 8.014711], [4.583732, 4.140598, 0.289807], [0.393642, 0.052227, 2.076129], [2.513858, 2.959727, 2.076129], [1.231268, 1.674402, 4.442066], [4.138768, 1.233098, 3.862452], [1.676232, 4.581902, 4.442066], [4.583732, 4.140598, 3.862452], [5.421358, -0.052227, 6.228388], [3.301142, 2.855273, 6.228388], [0.0, 0.0, -0.0], [2.9075, 2.9075, -0.0], [0.0, -0.0, 4.152259], [2.9075, 2.9075, 4.152259], [2.928052, -0.089062, 2.076129], [-0.020552, 2.818438, 2.076129], [2.886948, 0.089062, 6.228388], [0.020552, 2.996562, 6.228388]]}}], "superlattice": {"thicknesses_A": {"La₀.₅Bi₀.₅InO₃": 22.7, "PbZrO₃": 27.0}, "atoms_held": [1, 3, 6, 8, 11, 14, 17, 20, 23, 26, 29, 31, 34, 36, 39, 42, 45, 48, 51, 53, 56, 59, 63, 66, 70, 73, 76, 79, 82, 85, 89, 92, 95, 98, 102, 105, 108, 111, 115, 118], "structure_before_relaxing_A": {"symbols": ["O", "O", "O", "O", "O", "O", "O", "O", "O", "O", "O", "O", "O", "O", "O", "O", "O", "O", "O", "O", "O", "O", "O", "O", "O", "O", "O", "O", "O", "O", "O", "O", "O", "In", "In", "In", "In", "In", "In", "In", "In", "In", "In", "In", "La", "La", "La", "Bi", "Bi", "Bi", "La", "La", "Bi", "Bi", "Bi", "O", "O", "O", "O", "O", "O", "O", "O", "O", "O", "O", "O", "O", "O", "O", "O", "O", "O", "O", "O", "O", "O", "O", "O", "O", "O", "O", "O", "O", "O", "O", "O", "O", "O", "O", "O", "O", "O", "O", "Zr", "Zr", "Zr", "Zr", "Zr", "Zr", "Zr", "Zr", "Zr", "Zr", "Zr", "Zr", "Zr", "Pb", "Pb", "Pb", "Pb", "Pb", "Pb", "Pb", "Pb", "Pb", "Pb", "Pb", "Pb", "Pb"], "cell": [[5.815, 0.0, 0.0], [0.0, 5.815, 0.0], [0.0, 0.0, 49.65284]], "positions": [[1.110898, 1.789255, 49.095091], [1.110898, 1.789255, 7.683398], [1.110898, 1.789255, 15.924546], [3.969999, 1.095402, 8.644905], [3.969999, 1.095402, 16.886053], [1.845001, 4.719598, 49.249084], [1.845001, 4.719598, 7.837391], [1.845001, 4.719598, 16.078539], [4.704102, 4.025745, 8.798898], [4.704102, 4.025745, 17.040046], [0.629861, 0.248592, 2.060287], [0.629861, 0.248592, 10.301435], [0.629861, 0.248592, 18.542583], [2.156047, 3.13863, 2.060287], [2.156047, 3.13863, 10.301435], [2.156047, 3.13863, 18.542583], [1.110898, 1.789255, 4.678323], [1.110898, 1.789255, 12.919471], [1.110898, 1.789255, 21.160619], [3.969999, 1.095402, 3.716817], [3.969999, 1.095402, 11.957965], [3.969999, 1.095402, 20.199113], [1.845001, 4.719598, 4.524331], [1.845001, 4.719598, 12.765479], [1.845001, 4.719598, 21.006627], [4.704102, 4.025745, 3.562824], [4.704102, 4.025745, 11.803972], [4.704102, 4.025745, 20.04512], [5.185139, 5.566408, 6.180861], [5.185139, 5.566408, 14.422009], [3.658953, 2.67637, 6.180861], [3.658953, 2.67637, 14.422009], [3.658953, 2.67637, 22.663157], [0.0, 0.0, 0.0], [0.0, 0.0, 8.241148], [0.0, 0.0, 16.482296], [2.9075, 2.9075, 8.241148], [2.9075, 2.9075, 16.482296], [0.0, 0.0, 4.120574], [0.0, 0.0, 12.361722], [0.0, 0.0, 20.60287], [2.9075, 2.9075, 4.120574], [2.9075, 2.9075, 12.361722], [2.9075, 2.9075, 20.60287], [2.945157, 5.553916, 2.060287], [2.945157, 5.553916, 10.301435], [2.945157, 5.553916, 18.542583], [5.74274, 2.701823, 2.060287], [5.74274, 2.701823, 10.301435], [5.74274, 2.701823, 18.542583], [2.869843, 0.261084, 6.180861], [2.869843, 0.261084, 14.422009], [0.07226, 3.113177, 6.180861], [0.07226, 3.113177, 14.422009], [0.07226, 3.113177, 22.663157], [1.231268, 1.674402, 24.44948], [1.231268, 1.674402, 32.753998], [1.231268, 1.674402, 41.058516], [4.138768, 1.233098, 25.029094], [4.138768, 1.233098, 33.333612], [4.138768, 1.233098, 41.63813], [4.138768, 1.233098, 0.289807], [1.676232, 4.581902, 24.44948], [1.676232, 4.581902, 32.753998], [1.676232, 4.581902, 41.058516], [4.583732, 4.140598, 25.029094], [4.583732, 4.140598, 33.333612], [4.583732, 4.140598, 41.63813], [4.583732, 4.140598, 0.289807], [0.393642, 0.052227, 26.815416], [0.393642, 0.052227, 35.119934], [0.393642, 0.052227, 43.424452], [2.513858, 2.959727, 26.815416], [2.513858, 2.959727, 35.119934], [2.513858, 2.959727, 43.424452], [1.231268, 1.674402, 29.181353], [1.231268, 1.674402, 37.485871], [1.231268, 1.674402, 45.790389], [4.138768, 1.233098, 28.601739], [4.138768, 1.233098, 36.906257], [4.138768, 1.233098, 45.210775], [1.676232, 4.581902, 29.181353], [1.676232, 4.581902, 37.485871], [1.676232, 4.581902, 45.790389], [4.583732, 4.140598, 28.601739], [4.583732, 4.140598, 36.906257], [4.583732, 4.140598, 45.210775], [5.421358, 5.762773, 22.663157], [5.421358, 5.762773, 30.967675], [5.421358, 5.762773, 39.272193], [5.421358, 5.762773, 47.576711], [3.301142, 2.855273, 30.967675], [3.301142, 2.855273, 39.272193], [3.301142, 2.855273, 47.576711], [0.0, 0.0, 24.739287], [0.0, 0.0, 33.043805], [0.0, 0.0, 41.348323], [2.9075, 2.9075, 24.739287], [2.9075, 2.9075, 33.043805], [2.9075, 2.9075, 41.348323], [2.9075, 2.9075, 0.0], [0.0, 0.0, 28.891546], [0.0, 0.0, 37.196064], [0.0, 0.0, 45.500582], [2.9075, 2.9075, 28.891546], [2.9075, 2.9075, 37.196064], [2.9075, 2.9075, 45.500582], [2.928052, 5.725938, 26.815416], [2.928052, 5.725938, 35.119934], [2.928052, 5.725938, 43.424452], [5.794448, 2.818438, 26.815416], [5.794448, 2.818438, 35.119934], [5.794448, 2.818438, 43.424452], [2.886948, 0.089062, 22.663157], [2.886948, 0.089062, 30.967675], [2.886948, 0.089062, 39.272193], [2.886948, 0.089062, 47.576711], [0.020552, 2.996562, 30.967675], [0.020552, 2.996562, 39.272193], [0.020552, 2.996562, 47.576711]]}, "structure_after_relaxing_A": {"symbols": ["O", "O", "O", "O", "O", "O", "O", "O", "O", "O", "O", "O", "O", "O", "O", "O", "O", "O", "O", "O", "O", "O", "O", "O", "O", "O", "O", "O", "O", "O", "O", "O", "O", "In", "In", "In", "In", "In", "In", "In", "In", "In", "In", "In", "La", "La", "La", "Bi", "Bi", "Bi", "La", "La", "Bi", "Bi", "Bi", "O", "O", "O", "O", "O", "O", "O", "O", "O", "O", "O", "O", "O", "O", "O", "O", "O", "O", "O", "O", "O", "O", "O", "O", "O", "O", "O", "O", "O", "O", "O", "O", "O", "O", "O", "O", "O", "O", "O", "Zr", "Zr", "Zr", "Zr", "Zr", "Zr", "Zr", "Zr", "Zr", "Zr", "Zr", "Zr", "Zr", "Pb", "Pb", "Pb", "Pb", "Pb", "Pb", "Pb", "Pb", "Pb", "Pb", "Pb", "Pb", "Pb"], "cell": [[5.815, 0.0, 0.0], [0.0, 5.815, 0.0], [0.0, 0.0, 49.65284]], "positions": [[1.094071, 1.858078, 49.405359], [1.110898, 1.789255, 7.683398], [1.089142, 1.804814, 15.940322], [3.969999, 1.095402, 8.644905], [3.922615, 1.083157, 16.837427], [1.847085, 4.711589, 49.432688], [1.845001, 4.719598, 7.837391], [1.812949, 4.721824, 16.083483], [4.704102, 4.025745, 8.798898], [4.613344, 4.106901, 17.149085], [0.600471, 0.292327, 2.088479], [0.629861, 0.248592, 10.301435], [0.599742, 0.321478, 18.518565], [2.233914, 3.111782, 2.043109], [2.156047, 3.13863, 10.301435], [2.191954, 3.142955, 18.557508], [1.133837, 1.785465, 4.684432], [1.110898, 1.789255, 12.919471], [0.938698, 1.9375, 20.855335], [3.99741, 1.112497, 3.714424], [3.969999, 1.095402, 11.957965], [4.002599, 1.139389, 20.10543], [1.872639, 4.739607, 4.488829], [1.845001, 4.719598, 12.765479], [1.751755, 4.685593, 20.992643], [4.693773, 4.036069, 3.55037], [4.704102, 4.025745, 11.803972], [4.780546, 3.96871, 20.375], [5.188166, 5.571236, 6.186185], [5.185139, 5.566408, 14.422009], [3.668045, 2.672081, 6.18754], [3.658953, 2.67637, 14.422009], [3.506867, 2.951856, 22.694241], [0.004069, -0.007712, 0.009006], [0.0, 0.0, 8.241148], [-0.035083, -0.005359, 16.469579], [2.9075, 2.9075, 8.241148], [2.919787, 2.922768, 16.484831], [-0.000612, -0.014727, 4.133261], [0.0, 0.0, 12.361722], [-0.008431, 0.060633, 20.591389], [2.929359, 2.912981, 4.122644], [2.9075, 2.9075, 12.361722], [2.859407, 2.860525, 20.627454], [2.952069, 5.55544, 2.098092], [2.945157, 5.553916, 10.301435], [2.932846, 5.561379, 18.489957], [5.760174, 2.648995, 1.98874], [5.74274, 2.701823, 10.301435], [5.824392, 2.631824, 18.660471], [2.871538, 0.262292, 6.181559], [2.869843, 0.261084, 14.422009], [0.0763, 3.098738, 6.172895], [0.07226, 3.113177, 14.422009], [-0.113028, 3.307631, 22.441749], [1.288506, 1.64935, 24.400772], [1.231268, 1.674402, 32.753998], [1.234516, 1.66817, 41.063721], [4.207685, 1.295769, 25.095941], [4.138768, 1.233098, 33.333612], [4.141651, 1.246115, 41.630934], [4.056974, 1.258846, 0.474344], [1.686121, 4.575762, 24.416355], [1.676232, 4.581902, 32.753998], [1.673653, 4.585164, 41.054493], [4.563605, 4.196791, 25.090532], [4.583732, 4.140598, 33.333612], [4.569241, 4.1482, 41.629059], [4.578285, 4.086156, 0.520591], [0.422041, -0.06519, 26.82361], [0.393642, 0.052227, 35.119934], [0.385439, -0.062926, 43.424544], [2.541926, 3.016691, 26.81662], [2.513858, 2.959727, 35.119934], [2.520802, 3.049317, 43.423299], [1.271016, 1.647926, 29.205644], [1.231268, 1.674402, 37.485871], [1.211252, 1.684705, 45.76109], [4.172535, 1.263046, 28.609549], [4.138768, 1.233098, 36.906257], [4.152053, 1.271428, 45.222965], [1.66254, 4.564004, 29.212514], [1.676232, 4.581902, 37.485871], [1.667259, 4.586373, 45.779495], [4.561306, 4.176297, 28.583745], [4.583732, 4.140598, 36.906257], [4.549828, 4.158854, 45.187662], [5.370233, 5.55423, 22.7062], [5.429446, 5.726068, 30.969221], [5.421358, 5.762773, 39.272193], [5.39581, 5.647178, 47.560125], [3.315215, 2.910043, 30.972771], [3.301142, 2.855273, 39.272193], [3.277661, 3.022857, 47.592079], [0.018339, 0.065222, 24.78164], [0.0, 0.0, 33.043805], [-0.011892, 0.014803, 41.352582], [2.894432, 2.902129, 24.757138], [2.9075, 2.9075, 33.043805], [2.898552, 2.894619, 41.337909], [2.847788, 2.872414, -0.020962], [0.01441, 0.02738, 28.896641], [0.0, 0.0, 37.196064], [-0.023174, 0.020382, 45.506403], [2.90201, 2.900365, 28.898794], [2.9075, 2.9075, 37.196064], [2.882599, 2.873606, 45.487586], [2.973896, 5.693212, 26.824395], [2.928052, 5.725938, 35.119934], [2.878758, 5.633732, 43.418486], [5.737228, 2.973365, 26.804091], [5.794448, 2.818438, 35.119934], [5.752233, 2.927013, 43.427525], [2.839665, 0.034869, 22.692811], [2.880637, 0.048916, 30.96718], [2.886948, 0.089062, 39.272193], [2.880012, -0.079967, 47.565143], [0.016476, 3.029748, 30.976219], [0.020552, 2.996562, 39.272193], [-0.023927, 3.057431, 47.539978]]}}, "run_times": ["r²SCAN relaxation of a strained layer in the DFT code, 4 runs (20 atoms): 45 to 75 s each on 16 vCPUs (Intel Xeon).", "r²SCAN bands and permittivity of a strained layer in the DFT code, 2 runs (20 atoms): 84 to 105 s each on 16 vCPUs (AMD EPYC, Intel Xeon).", "r²SCAN, HSE06, dielectric-dependent hybrid and spin–orbit levels of a strained layer in the DFT code, 2 runs (20 atoms): 101 to 158 s each on 16 vCPUs (AMD EPYC).", "r²SCAN relaxation of the superlattice (120 atoms): 265 s on 16 vCPUs (Intel Xeon)."]}